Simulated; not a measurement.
{"formula": "SrSeO4", "space_group": "P2_1/c", "property": "point defect", "of": {"defect": "Sm on Sr's site"}, "method": {"name": "r²SCAN supercell at one k-point, searched from several starting structures in PBEsol, corrected for its size, and set against HSE06's band edges, with the 4f electrons of Sm held in the core, as many as Sm³⁺ has", "program": "VASP 6.6.1, with our DFT code for the band edges and the permittivity, and pydefect 0.10.1 for the correction", "known_error": "This sort of defect wasn't checked systematically, but donors' levels deeper than 0.1 eV were 0.4 eV from measured ones on average, and anion vacancies' 0.6 eV; any level at which the 4f shell of Sm gains or loses an electron is missing, and so is any charge that needs one; formation energies were 0.5 eV off for Schottky and Frenkel pairs, nearly all in halides, and a like calculation of neutral oxygen vacancies was 0.8 eV off."}, "notes": ["Charges from +1 to −1 were calculated, in a supercell of 72 atoms whose images lie 10.1 Å apart. There, at one mean-value k-point, away from Γ, VASP relaxed eleven defect structures with PBEsol, and then, with r²SCAN, the best at each charge that the defect held. A relaxation stops, often at its first step in the second functional, once it is predicted to gain under 4 meV more in the first or 8 meV in the second, and that gain is counted. One that runs out of steps may have up to 50 meV left. The size correction (after Kumagai and Oba) uses a static permittivity of 7.4 to 9.6 by axis.", "The 4f electrons of Sm are held in the core, so any band edge, level or trapping that they would bring is left out.", "This Sm has its usual valence at a charge of +1, so at −1 the last electrons may be trapped on the host's atoms beside it. Only the nearest neighbours are listed, so longer bonds may be left out. HSE06 often makes so wide a gap too narrow, by a few tenths of an eV or, in the widest, by over 2 eV, so levels may lie further from one edge or both than is given, and one just inside the true gap may be missed. The edges' error also passes into the formation energies of charged states, and of those with a shallow or localised carrier.", "The remaining notes are on the crystal's structure and ground state.", "The gap in r²SCAN is typically 20 to 30% too narrow, by our tests."], "structure": {"cell": {"a": 6.871, "b": 7.355, "c": 8.665, "beta": 127.03}, "sites": [["Sr", "4e", 0.1787, 0.1567, 0.2795], ["Se", "4e", 0.3085, 0.665, 0.1935], ["O", "4e", 0.1165, 0.6621, 0.6148], ["O", "4e", 0.1913, 0.5047, 0.2469], ["O", "4e", 0.3287, 0.6099, 0.0194], ["O", "4e", 0.4108, 0.2152, 0.1241]], "relaxed_in": "r²SCAN", "starting_structure": "a measured one from the Crystallography Open Database"}, "values": {"host_band_gap_eV": 5.96, "stable_charges": [1, -1], "transition_levels": [{"charges": "+1/-1", "above_valence_band_eV": 4.39, "below_conduction_band_eV": 1.58}], "formation_energy_with_fermi_level_at_valence_band_top_eV": {"+1": -2.53, "0": 1.98, "-1": 6.24}, "formation_energy_with_fermi_level_in_mid_gap_eV": 0.45, "growth_for_these_energies": {"chemical_potentials_from_elements_at_0_K_eV": {"Sm": -8.56, "Sr": -6.52}, "in_equilibrium_with": ["solid SrSeO₃ from the Materials Project", "solid Sm₂O(SeO₃)₂ from OQMD"]}, "capture_of_a_carrier": {"charge_before": -1, "captures": "hole", "zero_phonon_line_eV": 4.26, "relaxation_energy_eV": 1.56, "mean_phonon_energy_meV": 44, "huang_rhys_factor": 35.2, "classical_barrier_to_nonradiative_capture_eV": 1.18, "emission_peak_if_radiative_eV": 2.71, "emission_width_at_300_K_eV": 0.74}}, "ground_state": {"method": "r²SCAN", "program": "our DFT code", "energy_above_hull_meV_per_atom": 0, "magnetic_order": "none"}, "notes_on_the_results": {"notes": ["Aligned by the mean electrostatic potential, HSE06's valence-band top lies 0.84 eV below r²SCAN's, and its conduction-band bottom 0.48 eV above r²SCAN's, whose gap is 4.65 eV with the supercell's settings. Unless it is said below, a deep level stays put while those edges move, so its depth changes by that edge's shift.", "The level (+1/−1) takes more than one electron at once (negative U), and there the charge 0 lies 0.12 eV higher.", "At a charge of +1, it has 9 O at 2.43 to 2.85 Å, where Sr had 9 O at 2.57 to 2.99 Å. At a charge of −1, it has 8 O at 2.16 to 2.84 Å, where Sr had 9 O at 2.57 to 2.99 Å (of which 1 O is now 2.92 Å away), and lies 0.3 Å off the site, and 2 O atoms have moved 0.7 to 0.9 Å off their sites.", "By these energies the crystal can't form from O₂ at 1000 K and 1 bar (−1.10 eV for O), so the growth that needs the least of that gas is taken, whether or not it is the best. The competing phases have Sm only as trivalent, so a real phase with another valence could raise the defect's least cost.", "At a charge of −1 the defect can capture a hole from the valence-band top, which frees 4.26 eV. The atoms then move, by 4.2 amu^½ Å in mass-weighted distance, and give 1.56 eV to phonons, so the emission peaks at 2.71 eV. Of that relaxation, 0.39 eV is the correction for the cell's size, mostly for the ions' polarisation beyond it. The motion and its forces are only those within the cell. By the forces that set off that motion, the phonons' mean energy is 44 meV, and so the Huang–Rhys factor is 35. That makes the band 0.62 eV wide at half its height in the cold, and 0.74 eV at 300 K. The two states' parabolas cross 1.2 eV up, which is the classical barrier to capture without light. Any error in HSE06's gap passes into these energies. This capture is at the level (0/−1), 4.26 eV above the valence-band top and 1.70 eV below the conduction-band bottom. That isn't among the levels above, since the state at a charge of 0 misses being stable by 0.12 eV where it comes nearest. In that state, with one unpaired electron and 90% of the atoms' spin on two O and one Se, it has 9 O at 2.30 to 2.70 Å, where Sr had 9 O at 2.57 to 2.99 Å. Stiff modes rule the phonons' mean energy, so the Huang–Rhys factor is a lower bound. This isn't the light of a transition within Sm's own d or f shells, which wasn't calculated. The hole is taken from its band's edge, though by this method it first traps itself in this crystal, by 1.01 eV, which would lower the zero-phonon line by as much. In our tests in GaN, this method's emission peaks were 0.15 to 0.9 eV too low.", "With the Fermi level less than 2.53 eV above the valence-band top its energy is below zero, so it would form until it had pushed the Fermi level back."]}, "run_times": {"this_property": ["Our DFT code, r²SCAN single point (24 atoms, 36 k-points): 11 s on 4 vCPUs (AMD EPYC).", "Our DFT code, HSE06 single point with band energies (24 atoms, 20 k-points, bands at 1 k-point): 1.7 min on 16 vCPUs (Intel Xeon).", "Our DFT code, r²SCAN single point with band energies (24 atoms, 60 k-points, bands at 4 k-points): 24 s on 4 vCPUs (Intel Xeon Platinum 8488C).", "Our DFT code, r²SCAN DFPT Γ-point phonons, permittivity and Born charges with their ground state (24 atoms, 36 k-points, further k-points of its own for the field's response): 53 s on 16 vCPUs (AMD EPYC).", "pydefect, finite-size charge corrections, 11 runs: 2 to 4 s each on 4 vCPUs, summing to 37 s.", "Its runs, timed or not, include those on the perfect crystal, and any on an element, but not those behind its hull of competing phases."]}}